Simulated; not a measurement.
{"material": "I-4 Ni₃P(110) on P6/mmm NbB₂(10-11)", "family": "joints between two conductors", "design": {"substrate": "NbB2", "film": "Ni3P", "fit": 1}, "method": "One abrupt interface between two stoichiometric slabs in vacuum, at 0 K, with the film strained to the substrate. Indices are on the axes of each space group's standard setting. Each crystal was relaxed beforehand in r²SCAN+rVV10 in VASP. The learned potential PET-MAD ranked its faces and endings, and with D3 chose the arrangement, and but for magnetic metals and some other magnets set the film's thinning and inner displacements and each slab's far face, which DFT holds as they are. r²SCAN+rVV10 in our DFT code (PAW, 480 eV, dipole correction) relaxed up to 6 Å on each side of the interface, and the same atoms of each slab alone, for up to three pairs of endings. The values are those of the pair with the highest work of separation less the cost of its two cuts, which is the potential's less what the bare slabs gain in DFT.", "check_against_measurements": {"summary": "The works were compared with published values for 30 pairs. The 6 pairs of solid elements, whose values rest on estimated surface energies, were 0.27 J/m² off (root mean square), but the 24 of a metal on a carbide, nitride or boride, mostly measured as liquid drops and then raised by 28% (the median by which the solid metals' calculated surface energies exceed their liquids' measured surface tensions), were 1.3 J/m² too high on average, and their differences hardly beat predicting none (1.15 against 1.26 J/m²). The work functions of 41 faces, nearly all of elements, were 0.31 eV off, and 0.11 eV too low on average. Works between other compounds, and the distance, are unchecked. About a fifth of the library was added after this comparison: most of its magnets, ordered alloys and semimetals, every crystal of over 24 atoms, and those with Pr, Nd or a noble gas.", "properties": {"work of separation": {"bar": "missed, with an error in a change of 1.18 J/m², against a bar of 0.45 and 1.44 for predicting no change", "least_change_taken_as_resolved": "1.45 J/m²"}, "contact potential": {"bar": "missed, with an error in a change of 0.41 eV, against a bar of 0.30 and 0.82 for predicting no change", "least_change_taken_as_resolved": "0.45 eV"}}}, "warnings": ["Nothing tests how far the two crystals would react in time, or whether this interface could be grown. Other faces, endings or oxygen contents can give very different values."], "substrate": {"formula": "NbB2", "space_group": "P6/mmm", "lattice_lengths_A": [3.098, 3.098, 3.32], "face": "(10-11)", "cells_in_the_ending": 1, "outer_planes_before_relaxing": "B, Nb at 0.3 Å, B at 0.7 Å, B at 2.1 Å", "on_the_relaxed_bare_face": "each element's outermost atom lies at a depth of 0.0 Å for B and 0.4 Å for Nb", "bare_work_function_eV": 4.41}, "film": {"formula": "Ni3P", "space_group": "I-4", "lattice_lengths_A": [8.844, 8.844, 4.317], "face": "(110)", "cells_in_the_ending": 1, "outer_planes_before_relaxing": "Ni₂, NiP at 0.4 Å, P at 1.0 Å, Ni at 1.3 Å", "on_the_relaxed_bare_face": "each element's outermost atom lies at a depth of 0.0 Å for Ni and 0.2 Å for P", "note": "The lattice lengths are the unstrained crystal's, and the bare levels the strained film's.", "bare_work_function_eV": 4.86}, "fit": "2 cells of Ni₃P(110) on 4 of NbB₂(10-11), with [1-11] along [01-1-1], in 52.9 Å² and 136 atoms; the film is strained by +2.8% and −4.7% in the plane and +1.1% along its normal", "values": {"work_of_separation_J_per_m2": 3.2, "shortest_distance_across_A": 2.0, "contact_potential_eV": 0.45}, "standard_errors": {}, "definitions": {"work_of_separation_J_per_m2": "The energy to part the interface into two relaxed slabs, with the film still strained.", "shortest_distance_across_A": "The shortest distance between an atom of the substrate and one of the film.", "contact_potential_eV": "The film's work function less the substrate's, on the bare faces that join."}, "search": ["the learned potential PET-MAD, with D3's dispersion, relaxed 32 placings, and has a work of separation of 3.59 J/m² for this one", "NbB₂ ends, before relaxing and in one cell of its face, in B, Nb at 0.3 Å, B at 0.7 Å, B at 2.1 Å", "Ni₃P ends, before relaxing and in one cell of its face, in Ni₂, NiP at 0.4 Å, P at 1.0 Å, Ni at 1.3 Å"], "other_endings": [], "bonding": "shortest distance across 2.00 Å (Ni–B, the film's atom first); contacts within 1.17 times their covalent radii and 0.7 Å of both atoms' shortest: Ni–B 20.8 per nm² at 2.00–2.40 Å, P–B 1.9 per nm² at 2.19 Å, Ni–Nb 11.3 per nm² at 2.55–3.11 Å, P–Nb 5.7 per nm² at 2.73–2.90 Å", "structure": {"cell_A": [[-4.647, 4.268, 0.0], [-7.746, -4.268, 0.0], [0.0, 0.0, 38.4]], "symbols": "B Nb B B Nb B B Nb B B Nb B B Nb B B Nb B B Nb B B Nb B B Nb B B Nb B B Nb B B Nb B B Nb B B Nb B B Nb B B Nb B B Nb B B Nb B B Nb B B Nb B B Nb B B Nb B B Nb B B Nb B Ni Ni P Ni P Ni Ni Ni Ni Ni Ni P Ni P Ni Ni Ni Ni P Ni P Ni Ni Ni Ni Ni Ni P Ni P Ni Ni Ni Ni P Ni P Ni Ni Ni Ni Ni Ni P Ni P Ni Ni Ni Ni P Ni P Ni Ni Ni Ni Ni Ni P Ni P Ni Ni", "substrate_atoms": 72, "positions_from_the_learned_potential_A": [[-4.65, -2.35, 7.34], [-7.74, 0.12, 7.73], [-7.74, 2.54, 7.75], [-3.1, -0.63, 9.37], [-4.65, -2.46, 9.74], [-4.65, -0.05, 10.07], [-7.75, 1.08, 11.46], [-3.1, -0.78, 11.81], [-9.29, 1.62, 12.16], [-4.65, -1.52, 13.55], [-7.74, 0.88, 13.9], [-3.1, -0.97, 14.24], [-9.29, 0.13, 15.66], [-4.64, -1.72, 15.98], [-7.73, 0.68, 16.37], [-7.72, 1.82, 17.74], [-9.3, -0.02, 18.06], [-4.59, -1.86, 18.36], [-6.19, 1.91, 7.34], [-4.65, 0.12, 7.73], [-4.65, 2.54, 7.75], [-4.65, 3.64, 9.37], [-6.2, 1.81, 9.74], [-1.55, -0.05, 10.07], [-4.65, 1.08, 11.46], [-4.65, 3.49, 11.81], [-6.2, 1.62, 12.16], [-6.2, 2.75, 13.55], [-4.65, 0.89, 13.89], [-4.65, 3.3, 14.24], [-6.2, 0.14, 15.67], [-6.2, 2.57, 15.96], [-4.67, 0.73, 16.34], [-4.65, 1.85, 17.86], [-6.16, 0.0, 18.11], [-6.21, 2.46, 18.4], [-3.1, 1.91, 7.34], [-1.55, 0.12, 7.73], [-9.29, -1.72, 7.75], [-9.29, -0.63, 9.37], [-3.1, 1.81, 9.74], [-10.84, -0.05, 10.07], [-1.55, 1.08, 11.46], [-9.29, -0.78, 11.81], [-3.1, 1.62, 12.16], [-3.1, 2.75, 13.55], [-1.55, 0.89, 13.88], [-9.29, -0.98, 14.26], [-3.11, 0.17, 15.6], [-3.12, 2.56, 15.98], [-1.55, 0.74, 16.29], [-9.32, -2.41, 17.73], [-3.1, -0.01, 17.89], [-3.09, 2.41, 18.47], [-7.74, -2.35, 7.34], [-10.84, 0.12, 7.73], [-6.2, -1.72, 7.75], [-6.2, -0.63, 9.37], [-7.74, -2.46, 9.74], [-7.75, -0.05, 10.07], [-6.2, -3.19, 11.46], [-6.2, -0.78, 11.81], [-7.75, -2.64, 12.16], [-7.75, -1.52, 13.55], [-6.19, -3.38, 13.89], [-6.19, -0.97, 14.25], [-7.74, -4.11, 15.62], [-7.74, -1.72, 15.98], [-10.83, 0.7, 16.33], [-6.18, -2.42, 17.72], [-7.77, -4.22, 17.95], [-7.76, -1.87, 18.4], [-5.65, 2.06, 31.06], [-5.5, -0.46, 30.9], [-7.36, 0.51, 30.89], [-3.49, -1.78, 30.66], [-1.83, -0.36, 30.3], [-3.72, 0.7, 29.91], [-4.79, 2.91, 28.96], [-6.17, 0.85, 28.89], [-5.12, -1.24, 28.49], [-2.67, -1.17, 28.37], [-3.88, 1.0, 27.51], [-7.48, 1.1, 27.2], [-5.67, 2.5, 26.59], [-2.18, 0.08, 26.59], [-5.8, 0.08, 26.27], [-3.87, -1.49, 26.22], [-7.64, 0.96, 24.89], [-3.59, 0.57, 24.88], [-5.46, 1.56, 24.54], [-1.56, -0.64, 24.49], [-3.72, -1.39, 23.88], [-5.65, -0.38, 23.57], [-6.76, 1.85, 22.75], [-4.22, 1.91, 22.71], [-3.17, -0.12, 22.19], [-4.58, -2.22, 21.94], [-5.85, 0.06, 21.19], [-5.53, 2.21, 21.02], [-7.63, 1.58, 19.86], [-4.18, -0.86, 20.24], [-3.92, 1.25, 19.98], [-1.83, -0.43, 20.03], [-9.52, -0.08, 31.06], [-9.37, -2.6, 30.9], [-3.48, 2.65, 30.89], [-7.37, -3.91, 30.66], [-5.7, -2.49, 30.3], [-7.59, -1.43, 29.91], [-8.67, 0.78, 28.96], [-10.04, -1.28, 28.89], [-1.25, 0.89, 28.49], [-6.54, -3.31, 28.37], [-7.75, -1.13, 27.51], [-3.6, 3.24, 27.2], [-9.54, 0.36, 26.59], [-6.05, -2.05, 26.59], [-9.67, -2.06, 26.27], [-7.74, -3.62, 26.22], [-3.76, 3.09, 24.9], [-7.44, -1.54, 24.88], [-9.31, -0.56, 24.53], [-5.4, -2.75, 24.44], [-7.57, -3.53, 23.94], [-9.52, -2.53, 23.66], [-10.61, -0.28, 22.74], [-8.1, -0.21, 22.65], [-7.0, -2.28, 22.22], [-0.72, -0.12, 22.16], [-9.73, -2.18, 21.31], [-9.43, 0.11, 20.92], [-11.39, -0.64, 20.27], [-8.04, -3.1, 20.4], [-7.76, -0.93, 20.16], [-5.89, -2.51, 19.8]], "relaxed_positions_A": [[-4.65, -2.35, 7.34], [-7.74, 0.12, 7.73], [-7.74, 2.54, 7.75], [-3.1, -0.63, 9.37], [-4.65, -2.46, 9.74], [-4.65, -0.05, 10.07], [-7.75, 1.08, 11.46], [-3.1, -0.78, 11.81], [-9.29, 1.62, 12.16], [-4.65, -1.52, 13.55], [-7.75, 0.9, 13.89], [-3.1, -0.96, 14.25], [-9.29, 0.17, 15.66], [-4.65, -1.68, 15.97], [-7.73, 0.72, 16.38], [-7.72, 1.86, 17.75], [-9.3, 0.01, 18.06], [-4.59, -1.82, 18.39], [-6.19, 1.91, 7.34], [-4.65, 0.12, 7.73], [-4.65, 2.54, 7.75], [-4.65, 3.64, 9.37], [-6.2, 1.81, 9.74], [-1.55, -0.05, 10.07], [-4.65, 1.08, 11.46], [-4.65, 3.49, 11.81], [-6.2, 1.62, 12.16], [-6.2, 2.75, 13.55], [-4.66, 0.9, 13.88], [-4.64, 3.31, 14.25], [-6.19, 0.18, 15.67], [-6.21, 2.6, 15.95], [-4.67, 0.77, 16.35], [-4.65, 1.88, 17.88], [-6.16, 0.04, 18.1], [-6.21, 2.49, 18.42], [-3.1, 1.91, 7.34], [-1.55, 0.12, 7.73], [-9.29, -1.72, 7.75], [-9.29, -0.63, 9.37], [-3.1, 1.81, 9.74], [-10.84, -0.05, 10.07], [-1.55, 1.08, 11.46], [-9.29, -0.78, 11.81], [-3.1, 1.62, 12.16], [-3.1, 2.75, 13.55], [-1.55, 0.91, 13.88], [-9.29, -0.96, 14.26], [-3.11, 0.21, 15.6], [-3.12, 2.6, 15.99], [-1.56, 0.77, 16.31], [-9.32, -2.37, 17.77], [-3.1, 0.04, 17.9], [-3.1, 2.44, 18.51], [-7.74, -2.35, 7.34], [-10.84, 0.12, 7.73], [-6.2, -1.72, 7.75], [-6.2, -0.63, 9.37], [-7.74, -2.46, 9.74], [-7.75, -0.05, 10.07], [-6.2, -3.19, 11.46], [-6.2, -0.78, 11.81], [-7.75, -2.64, 12.16], [-7.75, -1.52, 13.55], [-6.2, -3.36, 13.88], [-6.2, -0.96, 14.26], [-7.74, -4.08, 15.62], [-7.74, -1.68, 15.99], [-10.83, 0.74, 16.35], [-6.18, -2.38, 17.75], [-7.77, -4.2, 17.97], [-7.76, -1.85, 18.43], [-5.64, 2.08, 31.13], [-5.49, -0.44, 30.97], [-7.35, 0.53, 30.96], [-3.49, -1.76, 30.73], [-1.82, -0.34, 30.37], [-3.71, 0.72, 29.98], [-4.79, 2.93, 29.03], [-6.16, 0.87, 28.96], [-5.11, -1.23, 28.56], [-2.66, -1.16, 28.44], [-3.87, 1.02, 27.58], [-7.47, 1.12, 27.27], [-5.66, 2.51, 26.66], [-2.17, 0.1, 26.66], [-5.79, 0.1, 26.34], [-3.86, -1.47, 26.29], [-7.63, 0.98, 24.94], [-3.59, 0.58, 24.93], [-5.45, 1.57, 24.6], [-1.55, -0.63, 24.54], [-3.72, -1.38, 23.93], [-5.65, -0.37, 23.6], [-6.76, 1.85, 22.81], [-4.22, 1.95, 22.75], [-3.17, -0.1, 22.25], [-4.59, -2.19, 21.97], [-5.87, 0.07, 21.2], [-5.55, 2.21, 21.07], [-7.63, 1.61, 19.86], [-4.15, -0.84, 20.3], [-3.92, 1.26, 20.03], [-1.8, -0.42, 20.04], [-9.51, -0.06, 31.13], [-9.37, -2.58, 30.97], [-3.48, 2.66, 30.96], [-7.36, -3.9, 30.73], [-5.69, -2.48, 30.37], [-7.59, -1.41, 29.98], [-8.66, 0.79, 29.03], [-10.03, -1.26, 28.96], [-1.24, 0.91, 28.56], [-6.54, -3.29, 28.44], [-7.74, -1.11, 27.58], [-3.6, 3.25, 27.27], [-9.53, 0.38, 26.66], [-6.05, -2.03, 26.66], [-9.67, -2.04, 26.34], [-7.74, -3.6, 26.29], [-3.75, 3.11, 24.95], [-7.42, -1.53, 24.93], [-9.3, -0.55, 24.59], [-5.39, -2.74, 24.49], [-7.57, -3.51, 23.99], [-9.53, -2.51, 23.73], [-10.61, -0.26, 22.79], [-8.11, -0.18, 22.69], [-7.02, -2.26, 22.27], [-0.73, -0.11, 22.2], [-9.72, -2.15, 21.37], [-9.44, 0.14, 20.96], [-11.37, -0.62, 20.29], [-8.04, -3.09, 20.44], [-7.78, -0.91, 20.19], [-5.91, -2.5, 19.81]], "largest_force_eV_per_A": 0.017}, "run_times": ["structure search with the learned potential PET-MAD and D3 (136 atoms): 165 s on 16 vCPUs (Intel Xeon).", "r²SCAN+rVV10 relaxation of a slab in our DFT code, 3 runs (64 to 136 atoms): 58 to 524 s each on 16 vCPUs (Intel Xeon).", "r²SCAN+rVV10 single point of a slab in our DFT code, 3 runs (64 to 136 atoms): 135 to 376 s each on 16 vCPUs (Intel Xeon)."]}